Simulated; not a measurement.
{"formula": "Ce5Cr2S12", "space_group": "C2/m", "property": "electric field gradients and quadrupole couplings", "method": {"name": "r²SCAN", "program": "dft", "known_error": "These runs use the DFT code's usual PAW data, as the ground state did."}, "notes": ["The gradients are for atoms at rest. Vzz is the tensor's principal value of largest size. A coupling is the size of eQVzz/h, for the isotope's tabulated quadrupole moment Q (Stone, IAEA, INDC(NDS)-0833, 2021). A site's number counts its element's sites in the structure's order.", "Spin–orbit coupling is left out, which can move the gradients at and beside Ce. In our tests it moved some heavy elements' by next to nothing, and Bi's in Bi₂Se₃ by over half.", "The gradients are those of the magnetic state, whose order, uneven filling of the orbitals or slight distortion can give a site a gradient or an asymmetry that the structure's symmetry forbids. Where it makes a site's atoms differ, the largest is given. An NQR line leaves out the hyperfine field of that order, which would split it.", "The remaining notes are on the crystal's structure and ground state.", "r²SCAN leaves the 4f electron of trivalent Ce at the Fermi level, which can make an insulator a metal. A partly filled 4f shell has several states in r²SCAN, and a calculation can end in one that is up to 0.1 eV per atom above the lowest.", "Without a U, r²SCAN can turn an insulating sulfide or selenide with moments into a metal, as r²SCAN did GaV₄S₈ in our tests, though most such metals had no gap in HSE06 either.", "r²SCAN can give a metal moments that are too large, or that the real one lacks, and can choose the wrong order."], "caution": "Some of these results are doubtful; see the notes after them.", "values": {"sites": {"Ce1": {"Vzz_1e21_V_per_m2": null}, "Ce2": {"Vzz_1e21_V_per_m2": null}, "Ce3": {"Vzz_1e21_V_per_m2": null}, "Cr": {"Vzz_1e21_V_per_m2": 0.71, "asymmetry": 0.97, "isotope": "53Cr", "quadrupole_coupling_size_MHz": 2.57, "highest_NQR_line_MHz": 1.47}, "S1": {"Vzz_1e21_V_per_m2": -3.01, "asymmetry": 0.36, "Vzz_axis": "at 90° to its shortest bond (to Cr)", "isotope": "33S", "quadrupole_coupling_size_MHz": 5.06, "highest_NQR_line_MHz": 2.58}, "S2": {"Vzz_1e21_V_per_m2": -2.73, "asymmetry": 0.77, "Vzz_axis": "at 89° to its shortest bond (to Cr)", "isotope": "33S", "quadrupole_coupling_size_MHz": 4.58, "highest_NQR_line_MHz": 2.51}, "S3": {"Vzz_1e21_V_per_m2": 0.78, "asymmetry": 0.2, "Vzz_axis": "towards a neighbouring Ce", "isotope": "33S", "quadrupole_coupling_size_MHz": 1.3, "highest_NQR_line_MHz": 0.656}, "S4": {"Vzz_1e21_V_per_m2": 3.8, "asymmetry": 0.09, "Vzz_axis": "towards a neighbouring Cr", "isotope": "33S", "quadrupole_coupling_size_MHz": 6.38, "highest_NQR_line_MHz": 3.2}}}, "structure": {"cell": {"a": 15.275, "b": 7.047, "c": 8.609, "beta": 106.63}, "sites": [["Ce", "2a", 0, 0, 0], ["Ce", "4i", 0.3049, 0, 0.1532], ["Ce", "4i", 0.3137, 0, 0.6554], ["Cr", "4h", 0, 0.2482, 0.5], ["S", "4i", 0.0009, 0, 0.3125], ["S", "4i", 0.4977, 0, 0.3044], ["S", "8j", 0.15, 0.2486, 0.0722], ["S", "8j", 0.1641, 0.2508, 0.5842]], "relaxed_in": "r²SCAN", "starting_structure": "a calculated one from the Alexandria database"}, "ground_state": {"method": "r²SCAN", "program": "dft", "energy_above_hull_meV_per_atom": 27, "magnetic_order": "ferromagnetic"}, "notes_on_the_results": {"notes": ["In 10²¹ V/m², Vzz comes out as +17.4 (asymmetry 0.20) at Ce1, +1.87 (asymmetry 0.09) at Ce2 and −1.94 (asymmetry 0.51) at Ce3. That isn't given as a value, since the f shell may be partly filled, and this calculation can't be relied on for which of its orbitals are filled.", "At Cr, a coarser mesh of k-points may change the gradient by up to a quarter, or by 0.04 × 10²¹ V/m² where it is small.", "Where the asymmetry is near 1, Vzz's sign and axis say little."]}, "run_times": {"this_property": ["r²SCAN single point with electric field gradients (19 atoms, 480 k-points, spin-polarised): 5.6 min on 16 vCPUs (Intel Xeon).", "r²SCAN single point with electric field gradients on a coarser k-mesh as a check (19 atoms, 245 k-points, spin-polarised): 6.8 min on 16 vCPUs (Intel Xeon).", "Together these used 3.3 vCPU-hours."]}}